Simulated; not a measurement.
{"formula": "NaYCu2Sb2", "space_group": "P-3m1", "property": "band gap", "method": {"name": "HSE06, without phonons or spin–orbit coupling, but for the values that name the coupling", "program": "dft", "known_error": "In our tests HSE06 closed several narrow gaps, of up to 0.3 eV, and an optical one of 0.75 eV. A zero can also be false where the real crystal has a lower symmetry."}, "values": {"band_gap_eV": 0.0, "band_gap_with_spin_orbit_eV": 0.0}, "structure": {"cell": {"a": 4.391, "c": 8.289}, "sites": [["Na", "1a", 0, 0, 0], ["Y", "1b", 0, 0, 0.5], ["Cu", "2d", "1/3", "2/3", 0.2819], ["Sb", "2d", "1/3", "2/3", 0.7375]], "relaxed_in": "r²SCAN", "starting_structure": "a calculated one from the Open Quantum Materials Database"}, "ground_state": {"method": "r²SCAN", "program": "dft", "energy_above_hull_meV_per_atom": 1, "band_gap_eV": 0.0, "band_gap_with_spin_orbit_eV": 0.0, "magnetic_order": "none"}, "notes_on_the_results": {"notes": ["When HSE06 is made self-consistent with spin–orbit coupling, there is still no gap."]}, "run_times": {"this_property": ["HSE06 single point with band energies (6 atoms, 144 k-points, bands at 1 k-point): 8 s on 16 vCPUs (AMD EPYC).", "r²SCAN+SOC single point with band energies (6 atoms, 243 k-points, with a search for the band edges over many further k-points): 4 s on 16 vCPUs (AMD EPYC).", "HSE06+SOC single point (6 atoms, 144 k-points): 2.1 min on 16 vCPUs (Intel Xeon).", "Together these used 37 vCPU-minutes."]}}